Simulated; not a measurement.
{"formula": "CuCd2GaSe4", "space_group": "I-42m", "property": "refractive index and optical absorption", "method": {"name": "r²SCAN+rVV10 by independent particles, moved to HSE06's gap, without excitons, local fields, phonons or spin–orbit coupling", "program": "dft", "known_error": "In our tests on 54 crystals with direct gaps over 1.2 eV, it missed the refractive index measured below the gap by 3% on average, while Abbe numbers were about a quarter too high, and absorption near the edge was often only half the measured."}, "notes": ["The onsets share the error of HSE06's gap. In our tests on 80 compounds of Cu or Ag, HSE06 missed the measured gap by 0.35 eV on average, and was usually too narrow.", "The remaining notes are on the crystal's structure and ground state.", "r²SCAN+rVV10 puts Cu's and Ag's filled d levels too high, so such a compound's gap is typically 0.6 to 1.1 eV too narrow, and can close."], "caution": "Some of these results are doubtful; see the notes after them.", "structure": {"cell": {"a": 5.804, "c": 11.775}, "sites": [["Cu", "2a", 0, 0, 0], ["Cd", "4d", 0, 0.5, 0.25], ["Ga", "2b", 0, 0, 0.5], ["Se", "8i", 0.2499, 0.2499, 0.3895]], "relaxed_in": "r²SCAN+rVV10", "starting_structure": "a calculated one from the Materials Project"}, "values": {"refractive_index_at_long_wavelengths": 2.67, "electronic_permittivity": 7.11, "refractive_index_at_589_nm": 2.86, "refractive_index_at_589_nm_by_polarisation": {"across c": 2.89, "along c": 2.8}, "birefringence_at_long_wavelengths": 0.022, "birefringence_at_589_nm": 0.085, "abbe_number": null, "onset_of_direct_absorption_at_1_per_μm_eV": 1.42, "onset_above_band_gap_eV": 0.06, "onset_of_direct_absorption_at_10_per_μm_eV": 2.72, "direct_absorption_at_589_nm_per_μm": 6.2, "efficiency_of_an_ideal_solar_cell_0.5_μm_thick_by_direct_absorption_percent": 31.5}, "ground_state": {"method": "r²SCAN+rVV10", "program": "dft", "energy_above_hull_meV_per_atom": 21, "magnetic_order": "none"}, "notes_on_the_results": {"notes": ["Every transition is moved up by 0.81 eV, which makes the least direct gap 1.37 eV, as in HSE06. That is also its band gap.", "The transition across r²SCAN+rVV10's least direct gap, at Γ, is allowed: its Kane energy 2|p|²/m is 1.9 eV, as a mean over polarisations (0.00 across c and 5.8 along c). Another strong transition lies only 0.07 eV higher, and isn't counted.", "The polarisations' onsets lie close together: their spread, from where one reaches 1 per μm to where all do, is 0.07 eV.", "Up to 8 eV, the mean ε₂, smoothed, has peaks of 6.5 at 3.2 eV and 9.3 at 6.7 eV.", "Light of 589 nm lies above the direct gap, so the index there is the real part of a complex one, which we haven't tested and which can change fast with the wavelength. The mean index rises by 0.0755 from 656 to 486 nm, for an Abbe number of 24.7, which doesn't count, since the crystal absorbs at or near those wavelengths.", "Sunlight (AM1.5G) offers 34.1 mA/cm² above the band gap of 1.37 eV, of which a film 500 nm thick on a mirror, with no reflection at its front, absorbs 32.0. With only the radiative loss of a perfect absorber with that gap, a film's efficiency would be 31.5%. That is as uncertain as the absorption near the edge.", "The shift exceeds the gap that it corrects, so the strength of the absorption near the edge is uncertain."]}, "run_times": {"this_property": ["HSE06 single point (8 atoms, 75 k-points): 33 s on 16 vCPUs (AMD EPYC).", "r²SCAN+rVV10 single point with independent-particle optics, 2 runs (8 atoms, 144 k-points): 20 s (1 k-point for the optics, 13 empty bands) and 2.5 min (37 empty bands) on 4 vCPUs (AMD EPYC).", "Together these used 20 vCPU-minutes."]}}